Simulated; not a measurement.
{"material": "amorphous Lu₂Zr₂O₇ on SiGe", "family": "amorphous insulators on silicon, germanium and other cubic channels", "design": {"channel": "SiGe", "host": "Lu", "guest": "Zr", "share": 0.5, "nitrogen": 0}, "what": "one periodic stack of amorphous Lu₂Zr₂O₇ and SiGe(001), with two interfaces", "formula": "Lu20Zr20Ge44O86Si44", "method": "A stack is periodic, with two abrupt interfaces on SiGe(001), and has no native oxide, interlayer, hydrogen or fixed charge. The insulator has just enough extra anions to take the electrons of the faces' cut bonds. The channel is an unstrained, ordered cell of eight atoms, and not a random alloy. The insulator was melted and quenched between the faces by the learned potential PET-MAD, with every mass set to 25 u, under restraints that keep the channel whole, its back bonds free of anions, the anions apart and the film unpolarised. Then r²SCAN relaxed it for up to about eight steps at one k-point, with the channel's inner planes held, and lined up the two sides by the potentials at their atoms. The insulator's edges are medians over 6 cells of the glass alone, which PET-MAD quenched and r²SCAN relaxed. They are from PBE0 with 1/ε∞ of exact exchange, in one snapshot of PET-MAD's zero-point and 300 K vibrations. The channel's edges are HSE06's at r²SCAN's lattice, with the valence edge raised as spin–orbit coupling raises r²SCAN's. The code is our DFT code, but for the channel's lattice and spin–orbit shift and the glass's ε∞, which are VASP's.", "check_against_measurements": {"summary": "This method failed its check, against internal photoemission from one group on 12 channels and photoemission from seven groups on silicon. Between channels, a change in the insulator's conduction edge over the channel's valence edge was 0.68 eV off (root mean square), where 0.5 was allowed and predicting no change gives 0.70. A change of insulator was 0.69 eV off for electrons, against 0.64, and 0.87 for holes, against 0.92. Without silica, both were about twice as far off as predicting no change. Against internal photoemission, the conduction edges of insulators other than silica lay 0.5 eV too low on silicon, on average, and 0.5 eV too high on germanium. Barriers for holes were 0.7 eV too high on average, and Al₂O₃'s and HfO₂'s on silicon 0.9 to 2.3 eV too high. Nine of the alloy channels weren't compared, SiGe among them. The channel's gap, which the barrier for electrons subtracts, is unchecked, as are the density, the permittivity and the bonds.", "properties": {}}, "caveats": ["The potential feels no long-range field, and it sets where the ions near the interface end up, and so the interface's dipole. Melting eight pairs again in r²SCAN moved their mean barriers by up to 0.7 eV, and the standard errors leave that out.", "A stack has a gap if r²SCAN gives it over 0.3 eV at its one k-point. The others are averaged in, and the mean is unsound if they are the majority.", "By our own rule, a cell is partly crystallised if its cations' strongest Bragg peak is over half a perfect crystal's. Glassy ones have 0.15 to 0.4 of it, and some lie between.", "The hybrid's gaps of these glasses can miss those of real films by about 2 eV either way. Silica's is 9.9 eV against a measured 8.9 (Afanas'ev and Stesmans, 2000)."], "this_stack": {"electron_barrier_ev": 2.03, "hole_barrier_ev": 2.938, "r2scan_gap_at_one_k_point_ev": 1.036}, "mean_of_all_stacks": {"electron_barrier_ev": 2.185, "hole_barrier_ev": 2.782, "percent_with_a_gap": 100.0}, "partly_crystallised": false, "strongest_bragg_peak_of_the_cations": 0.289, "mean_atom_of_the_channel_faces": {"bonds_to_insulator_anions": 2.0, "bonds_to_insulator_cations": 0.0, "bonds_along_the_face": 0.0, "share_with_under_four_bonds": 0.0}, "largest_force_left_ev_angstrom": 0.109, "quench_ps": 13.8, "structure_from_learned_potential": {"lattice_angstrom": [[11.106, 0.0, 0.0], [0.0, 11.106, 0.0], [0.0, 0.0, 30.854]], "sites_fractional": [["Si", 0.9929, 0.0067, 0.4565], ["Ge", 0.2686, 0.2573, 0.4541], ["Si", 0.0123, 0.5136, 0.433], ["Ge", 0.2246, 0.7132, 0.4574], ["Si", 0.5251, 0.0144, 0.4497], ["Ge", 0.7342, 0.2299, 0.4473], ["Si", 0.4925, 0.4701, 0.4583], ["Ge", 0.7981, 0.7769, 0.4502], ["Si", 0.1307, 0.3654, 0.4033], ["Ge", 0.3856, 0.122, 0.4058], ["Si", 0.1248, 0.879, 0.4125], ["Ge", 0.3863, 0.6193, 0.4121], ["Si", 0.6212, 0.3765, 0.4062], ["Ge", 0.8815, 0.1189, 0.4043], ["Si", 0.6303, 0.873, 0.4079], ["Ge", 0.8863, 0.6406, 0.3948], ["Si", 0.0029, 0.2469, 0.36], ["Ge", 0.2474, 0.9994, 0.3632], ["Si", 0.0171, 0.7662, 0.3578], ["Ge", 0.2547, 0.502, 0.3617], ["Si", 0.5039, 0.2523, 0.3601], ["Ge", 0.7471, 0.9986, 0.3601], ["Si", 0.5043, 0.7469, 0.3636], ["Ge", 0.7452, 0.5026, 0.3603], ["Si", 0.1223, 0.125, 0.315], ["Ge", 0.3778, 0.375, 0.315], ["Si", 0.1223, 0.625, 0.315], ["Ge", 0.3778, 0.875, 0.315], ["Si", 0.6223, 0.125, 0.315], ["Ge", 0.8778, 0.375, 0.315], ["Si", 0.6223, 0.625, 0.315], ["Ge", 0.8778, 0.875, 0.315], ["Si", 0.0027, 0.0, 0.27], ["Ge", 0.2472, 0.25, 0.27], ["Si", 0.0027, 0.5, 0.27], ["Ge", 0.2472, 0.75, 0.27], ["Si", 0.5027, 0.0, 0.27], ["Ge", 0.7472, 0.25, 0.27], ["Si", 0.5027, 0.5, 0.27], ["Ge", 0.7472, 0.75, 0.27], ["Si", 0.1223, 0.375, 0.225], ["Ge", 0.3778, 0.125, 0.225], ["Si", 0.1223, 0.875, 0.225], ["Ge", 0.3778, 0.625, 0.225], ["Si", 0.6223, 0.375, 0.225], ["Ge", 0.8778, 0.125, 0.225], ["Si", 0.6223, 0.875, 0.225], ["Ge", 0.8778, 0.625, 0.225], ["Si", 0.0027, 0.25, 0.18], ["Ge", 0.2472, 0.0, 0.18], ["Si", 0.0027, 0.75, 0.18], ["Ge", 0.2472, 0.5, 0.18], ["Si", 0.5027, 0.25, 0.18], ["Ge", 0.7472, 0.0, 0.18], ["Si", 0.5027, 0.75, 0.18], ["Ge", 0.7472, 0.5, 0.18], ["Si", 0.1223, 0.125, 0.135], ["Ge", 0.3778, 0.375, 0.135], ["Si", 0.1223, 0.625, 0.135], ["Ge", 0.3778, 0.875, 0.135], ["Si", 0.6223, 0.125, 0.135], ["Ge", 0.8778, 0.375, 0.135], ["Si", 0.6223, 0.625, 0.135], ["Ge", 0.8778, 0.875, 0.135], ["Si", 0.9941, 0.011, 0.0898], ["Ge", 0.2512, 0.2458, 0.0898], ["Si", 0.0029, 0.5023, 0.0876], ["Ge", 0.244, 0.7512, 0.0885], ["Si", 0.5023, 0.9999, 0.0896], ["Ge", 0.7471, 0.2525, 0.0874], ["Si", 0.5002, 0.5058, 0.0912], ["Ge", 0.7496, 0.7447, 0.0894], ["Si", 0.1275, 0.3725, 0.0455], ["Ge", 0.3879, 0.1289, 0.0432], ["Si", 0.1104, 0.8818, 0.0476], ["Ge", 0.3834, 0.6305, 0.0443], ["Si", 0.6176, 0.3849, 0.046], ["Ge", 0.8831, 0.1397, 0.0382], ["Si", 0.6117, 0.8623, 0.0467], ["Ge", 0.8863, 0.6335, 0.0402], ["Si", 0.0461, 0.2407, 0.9929], ["Ge", 0.2354, 0.0104, 0.0045], ["Si", 0.9801, 0.7915, 0.9959], ["Ge", 0.2732, 0.4824, 0.0026], ["Si", 0.4863, 0.2816, 0.9992], ["Ge", 0.7444, 0.9857, 0.0065], ["Si", 0.5158, 0.7294, 0.9936], ["Ge", 0.7308, 0.5235, 0.9997], ["Lu", 0.5632, 0.7113, 0.8862], ["Lu", 0.9427, 0.7141, 0.8526], ["O", 0.3847, 0.662, 0.7015], ["O", 0.5868, 0.9532, 0.7686], ["O", 0.3442, 0.0602, 0.7312], ["O", 0.8994, 0.9018, 0.478], ["O", 0.8629, 0.8783, 0.9811], ["O", 0.8024, 0.4916, 0.5665], ["O", 0.4462, 0.0982, 0.8956], ["O", 0.2521, 0.1629, 0.6612], ["Zr", 0.5773, 0.3018, 0.6483], ["Zr", 0.6732, 0.0349, 0.7164], ["O", 0.1671, 0.409, 0.6901], ["Zr", 0.7362, 0.4462, 0.8869], ["O", 0.3659, 0.8471, 0.7844], ["O", 0.62, 0.6364, 0.7317], ["Zr", 0.8028, 0.9151, 0.913], ["O", 0.3792, 0.3706, 0.9821], ["O", 0.5729, 0.5193, 0.8725], ["O", 0.6183, 0.405, 0.7034], ["O", 0.2575, 0.2404, 0.5124], ["Lu", 0.5002, 0.7915, 0.7413], ["O", 0.8198, 0.5611, 0.8434], ["O", 0.927, 0.1861, 0.8159], ["O", 0.7804, 0.2828, 0.4979], ["O", 0.0563, 0.4503, 0.5363], ["O", 0.7594, 0.9767, 0.6605], ["Zr", 0.2631, 0.3316, 0.638], ["O", 0.269, 0.9406, 0.9541], ["O", 0.7434, 0.1969, 0.74], ["O", 0.2602, 0.7057, 0.5118], ["Lu", 0.1802, 0.595, 0.5588], ["O", 0.9349, 0.5523, 0.7657], ["O", 0.2171, 0.5511, 0.9549], ["O", 0.8334, 0.7518, 0.7896], ["O", 0.1389, 0.1297, 0.9844], ["O", 0.6246, 0.6367, 0.9806], ["Lu", 0.7967, 0.5889, 0.6305], ["O", 0.7613, 0.7439, 0.8964], ["O", 0.9678, 0.325, 0.7403], ["O", 0.6298, 0.111, 0.4676], ["Zr", 0.9238, 0.1468, 0.7517], ["O", 0.4683, 0.9662, 0.4941], ["O", 0.8236, 0.0968, 0.9203], ["O", 0.0672, 0.8556, 0.6918], ["O", 0.7082, 0.2726, 0.88], ["Zr", 0.912, 0.5528, 0.5209], ["O", 0.9059, 0.4625, 0.4638], ["O", 0.7967, 0.7044, 0.5015], ["Lu", 0.0712, 0.2561, 0.5374], ["O", 0.5501, 0.9087, 0.6861], ["O", 0.6586, 0.9834, 0.957], ["O", 0.9118, 0.4201, 0.6523], ["Zr", 0.5382, 0.5587, 0.6769], ["O", 0.1104, 0.6381, 0.8761], ["O", 0.9094, 0.913, 0.8578], ["O", 0.2193, 0.8741, 0.8745], ["O", 0.4518, 0.4249, 0.7775], ["Zr", 0.5962, 0.3112, 0.7609], ["Lu", 0.4145, 0.0524, 0.6586], ["Lu", 0.1213, 0.4586, 0.9026], ["O", 0.9957, 0.6902, 0.5507], ["O", 0.8987, 0.2302, 0.5694], ["Lu", 0.9064, 0.3935, 0.8036], ["O", 0.5216, 0.1794, 0.7939], ["O", 0.977, 0.1097, 0.6768], ["O", 0.1001, 0.275, 0.607], ["Lu", 0.415, 0.345, 0.5417], ["O", 0.9533, 0.3937, 0.871], ["O", 0.5703, 0.228, 0.9618], ["Zr", 0.9348, 0.2486, 0.6336], ["O", 0.6615, 0.966, 0.8723], ["O", 0.6179, 0.4688, 0.6241], ["O", 0.3797, 0.3746, 0.4659], ["O", 0.8265, 0.9808, 0.7522], ["O", 0.4532, 0.7595, 0.9475], ["O", 0.6079, 0.7332, 0.8152], ["Zr", 0.7199, 0.6106, 0.7873], ["Lu", 0.7341, 0.9057, 0.811], ["O", 0.3752, 0.6615, 0.869], ["Zr", 0.6487, 0.8688, 0.6252], ["Lu", 0.1684, 0.0354, 0.7017], ["Zr", 0.2746, 0.0414, 0.8954], ["O", 0.0257, 0.3083, 0.9474], ["O", 0.7139, 0.9213, 0.5604], ["Lu", 0.9445, 0.2068, 0.8889], ["O", 0.6225, 0.6944, 0.6422], ["O", 0.0702, 0.7994, 0.8026], ["Lu", 0.9817, 0.743, 0.7428], ["O", 0.0767, 0.0516, 0.7618], ["O", 0.2909, 0.438, 0.5813], ["Zr", 0.3915, 0.4905, 0.8393], ["O", 0.8286, 0.7788, 0.6116], ["O", 0.7384, 0.2476, 0.6249], ["O", 0.7733, 0.4687, 0.9484], ["O", 0.7151, 0.4164, 0.7931], ["Zr", 0.0016, 0.4855, 0.7058], ["O", 0.2719, 0.0585, 0.8281], ["O", 0.9022, 0.6382, 0.6866], ["O", 0.2882, 0.9073, 0.667], ["Zr", 0.74, 0.317, 0.5586], ["Lu", 0.235, 0.7414, 0.9266], ["Zr", 0.8835, 0.843, 0.5501], ["Lu", 0.9372, 0.9215, 0.6465], ["Zr", 0.4087, 0.0388, 0.7877], ["O", 0.2741, 0.5649, 0.7967], ["Lu", 0.2459, 0.7394, 0.822], ["O", 0.1892, 0.6716, 0.6207], ["O", 0.0946, 0.6066, 0.4621], ["O", 0.1061, 0.1055, 0.8858], ["Zr", 0.6217, 0.1276, 0.91], ["O", 0.5368, 0.4762, 0.5079], ["O", 0.4266, 0.2506, 0.615], ["Lu", 0.5754, 0.0415, 0.5428], ["O", 0.0436, 0.1032, 0.4899], ["O", 0.9809, 0.9546, 0.5827], ["O", 0.2748, 0.3976, 0.8702], ["O", 0.4025, 0.4295, 0.674], ["Lu", 0.0803, 0.9905, 0.8271], ["O", 0.137, 0.6284, 0.7206], ["O", 0.5795, 0.2352, 0.5511], ["O", 0.5134, 0.9787, 0.6033], ["Lu", 0.2983, 0.4998, 0.7323], ["O", 0.0526, 0.7632, 0.9527], ["O", 0.5521, 0.1633, 0.6925], ["Zr", 0.2205, 0.7443, 0.6743]]}, "structure_after_r2scan": {"lattice_angstrom": [[11.106, 0.0, 0.0], [0.0, 11.106, 0.0], [0.0, 0.0, 30.854]], "sites_fractional": [["Si", 0.988, 0.0005, 0.4556], ["Ge", 0.2669, 0.2559, 0.4519], ["Si", 0.0117, 0.5128, 0.4324], ["Ge", 0.2231, 0.7119, 0.4573], ["Si", 0.5256, 0.0123, 0.4484], ["Ge", 0.7321, 0.2284, 0.4467], ["Si", 0.4879, 0.468, 0.4572], ["Ge", 0.7952, 0.772, 0.4493], ["Si", 0.128, 0.3628, 0.4029], ["Ge", 0.3845, 0.1205, 0.4053], ["Si", 0.1243, 0.8761, 0.4134], ["Ge", 0.3842, 0.6204, 0.4125], ["Si", 0.6195, 0.3743, 0.4065], ["Ge", 0.8796, 0.1186, 0.4045], ["Si", 0.6297, 0.8697, 0.4074], ["Ge", 0.8856, 0.6393, 0.3939], ["Si", 0.001, 0.2454, 0.3594], ["Ge", 0.246, 0.9971, 0.3628], ["Si", 0.0162, 0.766, 0.3576], ["Ge", 0.2541, 0.5003, 0.3617], ["Si", 0.5023, 0.2517, 0.3597], ["Ge", 0.7465, 0.9973, 0.3597], ["Si", 0.5027, 0.7458, 0.3628], ["Ge", 0.7437, 0.5006, 0.36], ["Si", 0.1223, 0.125, 0.315], ["Ge", 0.3778, 0.375, 0.315], ["Si", 0.1223, 0.625, 0.315], ["Ge", 0.3778, 0.875, 0.315], ["Si", 0.6223, 0.125, 0.315], ["Ge", 0.8778, 0.375, 0.315], ["Si", 0.6223, 0.625, 0.315], ["Ge", 0.8778, 0.875, 0.315], ["Si", 0.0027, 0.0, 0.27], ["Ge", 0.2472, 0.25, 0.27], ["Si", 0.0027, 0.5, 0.27], ["Ge", 0.2472, 0.75, 0.27], ["Si", 0.5027, 0.0, 0.27], ["Ge", 0.7472, 0.25, 0.27], ["Si", 0.5027, 0.5, 0.27], ["Ge", 0.7472, 0.75, 0.27], ["Si", 0.1223, 0.375, 0.225], ["Ge", 0.3778, 0.125, 0.225], ["Si", 0.1223, 0.875, 0.225], ["Ge", 0.3778, 0.625, 0.225], ["Si", 0.6223, 0.375, 0.225], ["Ge", 0.8778, 0.125, 0.225], ["Si", 0.6223, 0.875, 0.225], ["Ge", 0.8778, 0.625, 0.225], ["Si", 0.0027, 0.25, 0.18], ["Ge", 0.2472, 0.0, 0.18], ["Si", 0.0027, 0.75, 0.18], ["Ge", 0.2472, 0.5, 0.18], ["Si", 0.5027, 0.25, 0.18], ["Ge", 0.7472, 0.0, 0.18], ["Si", 0.5027, 0.75, 0.18], ["Ge", 0.7472, 0.5, 0.18], ["Si", 0.1223, 0.125, 0.135], ["Ge", 0.3778, 0.375, 0.135], ["Si", 0.1223, 0.625, 0.135], ["Ge", 0.3778, 0.875, 0.135], ["Si", 0.6223, 0.125, 0.135], ["Ge", 0.8778, 0.375, 0.135], ["Si", 0.6223, 0.625, 0.135], ["Ge", 0.8778, 0.875, 0.135], ["Si", 0.9935, 0.0102, 0.09], ["Ge", 0.2503, 0.2452, 0.0902], ["Si", 0.0019, 0.5015, 0.0878], ["Ge", 0.2434, 0.7508, 0.0892], ["Si", 0.5017, 0.9993, 0.0901], ["Ge", 0.7474, 0.2519, 0.0876], ["Si", 0.4997, 0.5048, 0.0912], ["Ge", 0.7491, 0.7437, 0.0896], ["Si", 0.1247, 0.3699, 0.0455], ["Ge", 0.3834, 0.1241, 0.0434], ["Si", 0.1077, 0.8782, 0.0483], ["Ge", 0.378, 0.6273, 0.0442], ["Si", 0.615, 0.3803, 0.0461], ["Ge", 0.8809, 0.1369, 0.0375], ["Si", 0.6097, 0.8604, 0.0471], ["Ge", 0.8824, 0.6288, 0.0396], ["Si", 0.0442, 0.2354, 0.9939], ["Ge", 0.2309, 0.0053, 0.0053], ["Si", 0.9784, 0.7864, 0.997], ["Ge", 0.2708, 0.4758, 0.0027], ["Si", 0.482, 0.2754, 0.0005], ["Ge", 0.746, 0.9792, 0.0075], ["Si", 0.5125, 0.7265, 0.9954], ["Ge", 0.7246, 0.519, 0.0001], ["Lu", 0.5532, 0.7255, 0.8856], ["Lu", 0.9319, 0.7033, 0.8516], ["O", 0.3768, 0.6527, 0.7016], ["O", 0.5725, 0.9491, 0.7689], ["O", 0.3309, 0.0561, 0.7312], ["O", 0.8934, 0.8958, 0.4769], ["O", 0.8635, 0.8747, 0.9803], ["O", 0.7927, 0.482, 0.5662], ["O", 0.4344, 0.083, 0.8946], ["O", 0.2431, 0.152, 0.6594], ["Zr", 0.5697, 0.2912, 0.6484], ["Zr", 0.6615, 0.021, 0.716], ["O", 0.1615, 0.3946, 0.6906], ["Zr", 0.7331, 0.437, 0.8861], ["O", 0.348, 0.8399, 0.7834], ["O", 0.605, 0.6212, 0.7372], ["Zr", 0.7903, 0.9019, 0.9129], ["O", 0.3781, 0.3663, 0.982], ["O", 0.582, 0.5328, 0.8608], ["O", 0.6085, 0.3874, 0.7051], ["O", 0.2536, 0.2357, 0.5098], ["Lu", 0.4883, 0.7813, 0.7431], ["O", 0.8192, 0.5483, 0.8409], ["O", 0.9252, 0.1723, 0.8163], ["O", 0.7769, 0.2846, 0.4973], ["O", 0.0472, 0.442, 0.5347], ["O", 0.7475, 0.9632, 0.6599], ["Zr", 0.2562, 0.3212, 0.6371], ["O", 0.2619, 0.9317, 0.9552], ["O", 0.728, 0.1799, 0.7437], ["O", 0.2586, 0.701, 0.5119], ["Lu", 0.1712, 0.587, 0.557], ["O", 0.9608, 0.5378, 0.7676], ["O", 0.2129, 0.5409, 0.9543], ["O", 0.81, 0.7302, 0.7897], ["O", 0.1398, 0.1276, 0.984], ["O", 0.6214, 0.6351, 0.9819], ["Lu", 0.7889, 0.5752, 0.6307], ["O", 0.755, 0.7294, 0.8956], ["O", 0.9496, 0.3128, 0.7384], ["O", 0.6308, 0.1073, 0.4664], ["Zr", 0.9112, 0.1361, 0.7511], ["O", 0.4654, 0.9636, 0.4922], ["O", 0.8024, 0.0865, 0.9109], ["O", 0.0555, 0.8421, 0.6919], ["O", 0.6745, 0.2716, 0.8812], ["Zr", 0.9008, 0.5433, 0.52], ["O", 0.9018, 0.4629, 0.4618], ["O", 0.7896, 0.6973, 0.5003], ["Lu", 0.0668, 0.2491, 0.5366], ["O", 0.5394, 0.8949, 0.6866], ["O", 0.6584, 0.9778, 0.9585], ["O", 0.908, 0.4085, 0.6507], ["Zr", 0.5335, 0.5465, 0.6804], ["O", 0.0991, 0.6286, 0.8761], ["O", 0.8935, 0.9019, 0.8569], ["O", 0.2149, 0.862, 0.876], ["O", 0.4504, 0.4246, 0.7794], ["Zr", 0.5876, 0.3, 0.7632], ["Lu", 0.4046, 0.041, 0.6578], ["Lu", 0.1105, 0.4523, 0.9032], ["O", 0.9871, 0.6799, 0.5497], ["O", 0.8928, 0.2203, 0.5682], ["Lu", 0.9018, 0.3882, 0.8028], ["O", 0.5014, 0.1734, 0.795], ["O", 0.9656, 0.0981, 0.6764], ["O", 0.0942, 0.2633, 0.6058], ["Lu", 0.4085, 0.3393, 0.5403], ["O", 0.9331, 0.3817, 0.8729], ["O", 0.5603, 0.2148, 0.9628], ["Zr", 0.9281, 0.2375, 0.6326], ["O", 0.638, 0.9329, 0.8753], ["O", 0.6164, 0.4594, 0.6273], ["O", 0.3729, 0.3757, 0.4642], ["O", 0.8157, 0.9651, 0.7515], ["O", 0.4475, 0.7557, 0.9492], ["O", 0.5813, 0.7421, 0.8149], ["Zr", 0.6811, 0.5962, 0.7975], ["Lu", 0.7213, 0.8928, 0.8105], ["O", 0.367, 0.6552, 0.871], ["Zr", 0.6373, 0.8542, 0.6257], ["Lu", 0.157, 0.025, 0.7006], ["Zr", 0.2619, 0.0295, 0.8958], ["O", 0.0183, 0.299, 0.9477], ["O", 0.7042, 0.9102, 0.5604], ["Lu", 0.9382, 0.1952, 0.8893], ["O", 0.6167, 0.6822, 0.6458], ["O", 0.0563, 0.7928, 0.8028], ["Lu", 0.9668, 0.7272, 0.7436], ["O", 0.0647, 0.0428, 0.7603], ["O", 0.2813, 0.4285, 0.5797], ["Zr", 0.3827, 0.4874, 0.8396], ["O", 0.8181, 0.7658, 0.6113], ["O", 0.7313, 0.2367, 0.6244], ["O", 0.7594, 0.4634, 0.9478], ["O", 0.7098, 0.4021, 0.7945], ["Zr", 0.9973, 0.4726, 0.7057], ["O", 0.254, 0.0494, 0.8281], ["O", 0.8917, 0.6217, 0.6884], ["O", 0.2782, 0.8974, 0.6674], ["Zr", 0.7344, 0.3068, 0.5584], ["Lu", 0.2341, 0.7329, 0.9284], ["Zr", 0.8731, 0.8325, 0.5499], ["Lu", 0.926, 0.909, 0.6466], ["Zr", 0.3922, 0.0307, 0.7877], ["O", 0.2682, 0.5593, 0.7969], ["Lu", 0.2324, 0.7321, 0.8227], ["O", 0.1792, 0.6594, 0.6198], ["O", 0.0957, 0.6035, 0.4615], ["O", 0.0917, 0.0892, 0.8874], ["Zr", 0.6068, 0.1177, 0.9105], ["O", 0.5297, 0.4723, 0.5072], ["O", 0.4194, 0.2438, 0.6137], ["Lu", 0.5663, 0.0318, 0.5436], ["O", 0.037, 0.0949, 0.4902], ["O", 0.9694, 0.9434, 0.5829], ["O", 0.2633, 0.3936, 0.87], ["O", 0.3959, 0.4195, 0.6741], ["Lu", 0.0634, 0.9863, 0.8256], ["O", 0.1327, 0.6184, 0.7188], ["O", 0.5731, 0.2271, 0.55], ["O", 0.5028, 0.9652, 0.6031], ["Lu", 0.29, 0.4922, 0.732], ["O", 0.0528, 0.7525, 0.9548], ["O", 0.5452, 0.1486, 0.6903], ["Zr", 0.211, 0.7335, 0.6734]]}, "definitions": "The barrier for holes is the channel's valence edge less the insulator's, and that for electrons is the insulator's conduction edge less the channel's. By our own rule, the glass's valence edge passes over one filled level for every 20 anions, which in oxides usually puts it 0.2 to 0.7 eV under the highest, and with nitrogen can put it further. Its conduction edge passes over up to as many empty levels that are spread over fewer than ten atoms.", "run_times": ["r²SCAN and HSE06 on the channel's crystal in our DFT code (8 atoms): 40 s on 16 vCPUs (AMD EPYC).", "melt, quench and vibrations of the glass with PET-MAD, 6 runs (99 atoms): 1,345 to 3,132 s each on 4 vCPUs (AMD EPYC, Intel Xeon).", "r²SCAN relaxation of the glass in our DFT code, 6 runs (99 atoms): 239 to 642 s each on 16 vCPUs (AMD EPYC, Intel Xeon).", "levels of the glass in our DFT code, once with HSE06 and twice with dielectric-dependent PBE0, 6 runs (99 atoms): 578 to 1,385 s each on 16 vCPUs (AMD EPYC, Intel Xeon).", "melt and quench of the insulator on the channel with PET-MAD, 10 runs (214 atoms): 534 to 3,500 s each on 16 vCPUs (AMD EPYC, Intel Xeon).", "r²SCAN relaxation of the stack in our DFT code, 10 runs (214 atoms): 183 to 597 s each on 16 vCPUs (AMD EPYC, Intel Xeon)."]}